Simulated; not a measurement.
{"formula": "NbCo4Ni", "space_group": "F-43m", "property": "relaxed structure and formation energy", "method": {"name": "r²SCAN", "program": "dft", "known_error": "On magnetic metals in our tests, it missed measured formation enthalpies by 0.08 eV per atom and volumes by 2% on average. Its competing phases and elements may have used any of our builds. Put on one zero, their energies agreed within 0.13 meV per atom in nine of ten, but about one magnetic run in fifty ended in another state."}, "notes": ["A learned potential took the relaxation's first steps, and DFT finished it. No distortion of lower symmetry was looked for, except any that an order of spins or orbitals brings, so the crystal may be unstable against one.", "The hull is built from a list of measured and predicted phases of these elements, in the same method. Most of those were relaxed by a learned potential and then loosely by DFT, which in a few left the potential's cell as it was.", "In our tests the cohesive energies of 22 transition metals missed by 0.4 eV per atom on average, and a compound carries its elements' errors in proportion.", "The states at the Fermi level are averaged over about 0.1 eV.", "The formation energy is relative to bcc Nb, ferromagnetic fcc Co (lower in r²SCAN than its usual form) and ferromagnetic fcc Ni.", "Our list of phases has no other structure of this formula, so none was compared.", "r²SCAN puts the magnetic metals Cr, Fe and Co too low in energy beside many of their compounds, so one that has been made can seem unstable, most of all where that element is among its competing phases. In our tests, the formation energies of CoSb, Co₂P, Zr₂Co, HfCo₂, FeGe, FeSi and Cr₃Si lay about 0.1 to 0.2 eV per atom above measured ones, but those of Pt's alloys with Cr or Fe (CrPt₃, FePt, FePt₃ and Fe₃Pt) lay about as far below.", "r²SCAN can give a metal moments that are too large, or that the real one lacks, and can choose the wrong order."], "values": {"formation_energy_eV_per_atom": -0.011, "energy_above_hull_meV_per_atom": 80, "cohesive_energy_eV_per_atom": 5.01, "band_gap_eV": 0.0, "states_at_fermi_level_per_eV_per_atom": 1.18, "unenhanced_sommerfeld_coefficient_mJ_per_K2_per_mol_of_atoms": 2.78, "density_g_per_cm3": 8.94, "volume_Å3_per_atom": 12.0, "magnetic_order": "ferrimagnetic", "kind_of_order_is_decided_in_this_method": true, "net_moment_μB_per_formula_unit": 6.25, "dimensions_of_bonding": 3, "is_polar": false, "nearest_neighbours_Å": {"Co–Co": 2.33, "Co–Ni": 2.74, "Nb–Co": 2.74}, "neighbours": {"Nb": "12 Co at 2.74 Å and 4 Ni at 2.86 Å", "Co": "6 Co (3 at 2.33 and 3 at 2.34 Å), 3 Ni at 2.74 Å and 3 Nb at 2.74 Å [icosahedron]", "Ni": "12 Co at 2.74 Å and 4 Nb at 2.86 Å"}, "lowest_mixture_of_other_formulas": [{"formula": "Co", "share_of_atoms": 0.556}, {"formula": "NbCo", "space_group": "Pm-3m", "share_of_atoms": 0.222, "formation_energy_eV_per_atom": -0.127, "structure_is_from": "the Materials Project"}, {"formula": "NbNi3", "space_group": "Pmmn", "share_of_atoms": 0.222, "formation_energy_eV_per_atom": -0.281, "structure_is_from": "the Materials Project"}], "energy_above_that_mixture_meV_per_atom": 80}, "structure": {"cell": {"a": 6.603}, "sites": [["Nb", "4a", 0, 0, 0], ["Co", "16e", 0.6249, 0.6249, 0.6249], ["Ni", "4c", 0.25, 0.25, 0.25]], "relaxed_in": "r²SCAN", "before_relaxation": {"source": "a calculated one from the Alexandria database", "space_group": "F-43m", "cell": {"a": 6.614}, "sites": [["Nb", "4a", 0, 0, 0], ["Co", "16e", 0.6243, 0.6243, 0.6243], ["Ni", "4c", 0.25, 0.25, 0.25]]}}, "run_times": {"relaxation_and_ground_state": ["The learned potential PET-OMat, first guess at the structure, which DFT may not use (6 atoms): 8 s on 4 vCPUs (AMD EPYC).", "r²SCAN single point, 2 runs (6 atoms, spin-polarised): 11 s (5×5×5 k-mesh) and 35 s (9×9×9 k-mesh, light settings) on 4 vCPUs (Intel Xeon).", "r²SCAN relaxation (6 atoms, 8×8×8 k-mesh, spin-polarised, 6 steps): 21 s on 4 vCPUs (Intel Xeon).", "r²SCAN relaxation, 3 runs (spin-polarised): from 25 s (6 atoms, 8×8×8 k-mesh, 7 steps) to 33 s (12 atoms, 256 k-points, 6 steps) on 16 vCPUs (Intel Xeon), summing to 90 s.", "r²SCAN single point, 9 runs: from 6 s (6 atoms, 9×9×9 k-mesh, light settings) to 91 s (12 atoms, 432 k-points, spin-polarised, light settings) on 4 vCPUs (Intel Xeon), summing to 4.4 min.", "r²SCAN single point, 5 runs (12 atoms, spin-polarised): from 13 s (864 k-points) to 49 s (432 k-points, light settings) on 16 vCPUs, summing to 2.5 min.", "r²SCAN single point with band energies (6 atoms, 12×12×12 k-mesh, bands at 108 k-points, spin-polarised): 46 s on 4 vCPUs (Intel Xeon).", "Together these used 90 vCPU-minutes."]}}